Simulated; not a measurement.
{"step": "SiHCl3* → SiHCl2* + Cl*", "face": "C49-TiSi₂(021)", "about": "Part of a network of reactions for the thermal atomic layer deposition of TiSi2 on itself. The slab was cut from the crystal at rev-vdW-DF2's lattice (a = 3.537, b = 13.585, c = 3.572 Å), and is 8.6 Å thick, with its lowest 56% of atoms held and Si outermost. In rev-vdW-DF2 it had the lowest surface energy, by only 0.1%, of 34 endings of 9 low-index faces that aren't polar, each in its smallest cell, at chemical potentials midway between those of the film's equilibria with its two neighbouring solids. In rev-vdW-DF2's tests of this slab with Cl, CO and an adatom, a finer k-mesh than the energies' moved an energy of adsorption by up to 0.010 eV (0.7%), a wider cell (where the site was the same) by 0.01 eV (0.8%), and more held layers by 0.04 eV (3.3%), where the percentages are of those energies' mean size. By rev-vdW-DF2's static energies this ending would take up more Si even at the film's Si-poor limit, so a lone fragment here binds to a face that would probably be partly covered. The solid TiSi2 of a cycle's reactions is the usual form, against which this one's static energy is -0.015 eV an atom in rev-vdW-DF2. The film is taken to be this form of the crystal, though it may grow in another, or be amorphous.", "method": "Plane-wave PAW DFT in our DFT code. rev-vdW-DF2 made the structures and vibrations, from starts that learned potentials proposed, and r²SCAN+rVV10, optB88-vdW and RPBE are single points on those structures. optB88-vdW is close kin to rev-vdW-DF2, so their agreement shows little, and RPBE has no dispersion, so it binds large fragments too weakly. A star marks what is adsorbed. Each fragment is alone in its cell on a clean face, where a film that grows is crowded and rough. Energies are electronic, with no zero-point energy unless they say so. The slab is Ti30Si60, with its lowest 50 atoms held, in a cell of 1.36 nm² by 25 Å, with a dipole correction. Its k-mesh is 2×2 shifted for structures and 3×3 for energies, which are extrapolated from a Gaussian smearing of 0.2 eV. Each energy had a search for lower electronic states. rev-vdW-DF2's also tested for a magnet, and the other methods have spin only where it found one. Wavenumbers are with the slab held still, so by the reduced mass the stretch of a bond to one of its atoms is too low, by up to about half where that atom is much the lighter. Reactants and products are each at their lowest found, and apart, from runs that aren't among those timed here. For a metal complex that any cycle doses, a whole silane, H2, O2, O3 and N2O, that is only among the forms in which it lands from the gas. Free molecules and solids were relaxed in rev-vdW-DF2 too, in cells and meshes of their own, and each method has one cutoff for them and the slab. Atoms count as bonded within 1.22 times the sum of their covalent radii plus 0.1 Å, and hollows of different stacking aren't told apart.", "search": "The learned potential PET-MAD began 36 scans and 80 guesses with the bonds half made, and refined the lowest, which it also tried at 24 other places. Another learned potential climbed from 32 copies of the lowest tops. DFT tried 2 of the lowest paths, and a lower one may exist. Moves between sites and conformers are taken to be faster than the step. One calculator jumped between all these structures, which is the likely cause of any warning on its trajectory's energy.", "known_errors": ["Against 15 barriers of small molecules on Ru, Rh, Ir and NiAl, derived from measurements (three are those of functionals that match molecular beams, one of them RPBE), the mean absolute error was 0.41 eV (46% of the mean size) in rev-vdW-DF2, 0.50 (55%) in r²SCAN+rVV10, 0.35 (39%) in optB88-vdW and 0.16 (18%) in RPBE. On average rev-vdW-DF2 put the 7 from the gas 0.56 eV (77%) too low, the 5 splittings on the surface 0.29 eV (31%) too low and the 3 recombinations 0.28 eV (22%) too high. In rev-vdW-DF2, 29 differences between them of over 0.2 eV (0.87 on average) were 58% off, and 86% had the right sign. So rev-vdW-DF2 missed our pass mark (0.2 eV and 25%, with differences under 50% off and 85% right in sign). RPBE met it. Trends between faces are barely tested. No measured case had a halogen, a precursor or a large ligand, or was on Mo or a silicide.", "A random 162 steps were searched again on PET-MAD alone, about three times as hard and from another seed. In rev-vdW-DF2 its top was over 0.1 eV lower (about 14% of a typical barrier) in 24, and that much higher in 11. Only 10 of the lower ones were converged saddles that lead to the products, and those were at most 0.5 eV lower.", "As a test of the program alone, VASP made r²SCAN+rVV10 single points on the same structures for 1099 steps of smaller fragments without spin. Its barriers differed from our DFT code's by a mean 0.004 eV (0.6% of their mean size), and by at most 0.03."], "outcome": "The top is a saddle that was converged on DFT's forces, with a negative curvature along its mode. DFT relaxations from its two sides gave the structures before and after it. Those could stop at 0.05 eV/Å, so either may be a shelf and no true minimum. The saddle's mode hardly changes the reacting Si–Cl distance, so it's mainly another motion, such as a turn, a slide or an approach to the slab.", "reaction_energy_eV": {"rev-vdW-DF2": -1.27, "r²SCAN+rVV10": -1.36, "optB88-vdW": -1.14, "RPBE": -0.69, "range": "0.67 eV, 60% of their mean size (0.22 eV without RPBE)", "signs": "agree"}, "in_rev-vdW-DF2": {"apart": {"SiHCl3*": "no bond to the slab", "Cl*": "Cl to 1 Si and 1 Ti", "SiHCl2*": "Si to 1 Si and 1 Ti; H to 1 Ti"}, "along_the_path": {"before": {"eV_against_the_top_on_the_structures_mesh": -0.43, "parting_Si2–Cl5_Å": 2.05, "bonded": "no bond to the slab"}, "top": {"eV_against_the_top_on_the_structures_mesh": 0.0, "parting_Si2–Cl5_Å": 2.07, "bonded": "Si to 1 Ti; H to 1 Ti"}, "after": {"eV_against_the_top_on_the_structures_mesh": -0.66, "parting_Si2–Cl5_Å": 3.54, "bonded": "Si to 2 Si and 1 Ti; H to 1 Si and 2 Ti; Cl to 1 Si"}}, "at_the_top": {"bonds_to_the_slab_Å": {"Si2–Ti(s)": [3.16], "H3–Ti(s)": [1.9]}, "own_bonds_Å": {"Cl1–Si2": 2.06, "Si2–H3": 1.57, "Si2–Cl4": 2.07, "Si2–Cl5": 2.07}, "bader_charge_e": -0.24, "bader_charges_e": {"Cl1": -0.73, "Si2": 2.57, "H3": -0.65, "Cl4": -0.72, "Cl5": -0.72}, "work_function_eV": {"clean": 4.95, "with_it": 5.07}, "d_band_centre_of_the_bonded_atoms_when_clean_eV": 1.01, "largest_move_of_a_slab_atom_Å": 0.23, "wavenumbers_cm-1": "107i 24 35 39 83 109 161 164 198 368 410 513 532 917 1733", "structure_Å": "Cl1 0.00 0.00 2.81; Si2 -1.69 -0.88 2.03; H3 -1.08 -1.58 0.77; Cl4 -3.26 0.34 2.62; Cl5 -2.00 -2.64 3.09; Ti(s) -1.52 -1.43 -1.08"}}, "notes": ["SiHCl3* is taken as it lands from the gas, with no full bond from its Si to the slab. A form with one may be much lower, and may be the one in which it lands on another face.", "Past the top further bonds part, to give SiCl2* + Cl* + H*, so the path doesn't end at the equation's products, and any backward rate follows only from detailed balance.", "In RPBE the reactant lies above the free molecule at this structure, so that method's rates here mean little."], "run_times": ["a search for a fragment's poses with the learned potential PET-MAD (95 atoms): 489 s on 16 vCPUs (AMD EPYC).", "a search for a step's saddles with the learned potential PET-MAD (95 atoms): 4,754 s on 16 vCPUs (Intel Xeon).", "rev-vdW-DF2 search for a saddle and its ends in our DFT code, with the learned potential PET-MAD choosing the steps (95 atoms): 1,338 s on 16 vCPUs (AMD EPYC).", "rev-vdW-DF2 relaxation of a slab in our DFT code (90 atoms): 52 s on 16 vCPUs (Intel Xeon).", "rev-vdW-DF2 single point on a slab in our DFT code, with a search for lower electronic states, 3 runs (90 to 95 atoms): 31 to 658 s each on 16 vCPUs (AMD EPYC, Intel Xeon).", "r²SCAN+rVV10 single point on a slab in our DFT code, with a search for lower electronic states, 2 runs (90 to 95 atoms): 119 to 191 s each on 16 vCPUs (AMD EPYC, Intel Xeon).", "optB88-vdW single point on a slab in our DFT code, with a search for lower electronic states, 2 runs (90 to 95 atoms): 33 to 45 s each on 16 vCPUs (AMD EPYC).", "RPBE single point on a slab in our DFT code, with a search for lower electronic states, 2 runs (90 to 95 atoms): 28 to 44 s each on 16 vCPUs (AMD EPYC).", "searches for saddles and their ends with a learned potential, and not DFT (95 atoms): 10 s on one shared H100.", "rev-vdW-DF2 force constants of an adsorbate by finite differences in our DFT code (95 atoms): 420 s on 16 vCPUs (AMD EPYC)."]}